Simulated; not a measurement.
{"formula": "Bi2S3", "space_group": "Pnma", "property": "the elastic constants, and the bulk, shear and Young's moduli", "method": {"name": "small strains, starting from the crystal as relaxed in LDA", "program": "our DFT code", "run_in": "LDA", "as_run": ["Our DFT code strained the relaxed crystal, in LDA."], "in_general": "The cell is strained slightly along each independent direction, its atoms are relaxed, and the elastic constants are read from the stresses, in the ground state's own method and magnetic order. The moduli are Hill's means for a dense polycrystal at 0 K. They say how a perfect crystal gives at first, and nothing of when it yields or breaks. Our DFT code, VASP or ABINIT gives the forces and stresses, and our own scripts fit the constants to them. Outside our DFT code they also relax the atoms, and they correct VASP's stress for its cutoff."}, "notes": ["Our DFT code strained the relaxed crystal, in LDA."], "structure": {"cell": {"a": 11.012, "b": 3.94, "c": 10.833}, "sites": [["Bi", "4c", 0.0047, 0.25, 0.1756], ["Bi", "4c", 0.332, 0.25, 0.9699], ["S", "4c", 0.0499, 0.25, 0.6294], ["S", "4c", 0.219, 0.25, 0.3045], ["S", "4c", 0.3768, 0.25, 0.5573]], "relaxed_in": "LDA", "starting_structure": "a measured one from the Crystallography Open Database"}, "values": {"bulk_modulus_in_GPa": 47, "shear_modulus_in_GPa": 24, "Young's_modulus_in_GPa": 62}, "notes_on_the_results": {"notes": ["Elastic constants in GPa (atoms relaxed under strains of about 1%, x along a and y in the plane of a and b): C₁₁ = 63.5, C₁₂ = 31.2, C₁₃ = 27.0, C₂₂ = 100, C₂₃ = 35.3, C₃₃ = 78.1, C₄₄ = 36.8, C₅₅ = 25.6, C₆₆ = 14.9.", "A polycrystal, by Hill's mean: bulk modulus 46.5 GPa, shear modulus 24.2 GPa, Young's modulus 61.8 GPa, Poisson's ratio 0.28."]}, "run_times": {"this_calculation": ["Our DFT code, LDA relaxation in a fixed cell for the elastic constants, 7 runs (20 atoms, 40 k-points): from 12 s (3 steps) to 33 s (6 steps) on 16 vCPUs, summing to 2.4 min."]}}